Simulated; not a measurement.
{"formula": "C7H7ClN2", "space_group": "Cc", "property": "effective masses", "method": {"name": "r²SCAN+rVV10 without spin–orbit coupling or phonons, as the bare bands' conductivity masses, averaged over each edge's carriers at 300 K", "program": "The DFT code and BoltzTraP2 26.3.1"}, "notes": ["A carrier's mass is the harmonic mean over directions.", "The distance to the next band is the least at one k-point, among the states within 0.1 eV of the edge.", "Coordinates of k are in the reciprocal axes of the conventional cell.", "The remaining notes are on the crystal's structure and ground state.", "In a crystal of molecules, the gap in r²SCAN+rVV10 was typically 35 to 45% narrower than by G₀W₀ in our tests."], "caution": "Some of these results are doubtful; see the notes after them.", "values": {"electron_mass_mₑ": 2.3, "electron_masses_by_direction_mₑ": {"at 9° from c": 1.1, "at 9° from the normal to the bc plane": 3.2, "along b": 17}, "electron_density_of_states_mass_mₑ": 2.9, "effective_density_of_conduction_states_at_300_K_per_cm3": 1.3e+20, "conduction_bottom_at": "Γ", "distance_to_the_next_conduction_band_eV": 0.54, "hole_mass_mₑ": 6.2, "hole_masses_by_direction_mₑ": {"at 15° from c": 4.4, "at 15° from the normal to the bc plane": 4.5, "along b": 32}, "hole_density_of_states_mass_mₑ": 6.7, "effective_density_of_valence_states_at_300_K_per_cm3": 4.4e+20, "valence_top_at": "near k = (0.49, 0, −0.04)", "distance_to_the_next_valence_band_eV": 0.06}, "structure": {"cell": {"a": 5.598, "b": 15.18, "c": 8.051, "beta": 94.59}, "sites": [["C", "4a", 0, 0.0318, 0], ["C", "4a", 0.0318, 0.0589, 0.4786], ["C", "4a", 0.1617, 0.091, 0.9413], ["C", "4a", 0.2258, 0.0888, 0.3944], ["C", "4a", 0.3566, 0.0604, 0.8613], ["C", "4a", 0.3691, 0.3825, 0.0482], ["C", "4a", 0.3878, 0.0295, 0.337], ["H", "4a", 0.1004, 0.2045, 0.2883], ["H", "4a", 0.1364, 0.1611, 0.9579], ["H", "4a", 0.2595, 0.2195, 0.4731], ["H", "4a", 0.4039, 0.1949, 0.3006], ["H", "4a", 0.3501, 0.4443, 0.5644], ["H", "4a", 0.4825, 0.1067, 0.8147], ["H", "4a", 0.5355, 0.0543, 0.2712], ["N", "4a", 0.2352, 0.3374, 0.1101], ["N", "4a", 0.2509, 0.1821, 0.3619], ["Cl", "4a", 0.2372, 0.2913, 0.6816]], "relaxed_in": "r²SCAN+rVV10", "starting_structure": "a measured one from the Crystallography Open Database"}, "ground_state": {"method": "r²SCAN+rVV10", "program": "dft", "energy_above_hull_meV_per_atom": 229, "magnetic_order": "none"}, "notes_on_the_results": {"on_the_method": {"known_error": "We have no test on crystals of molecules or on bands as narrow as its holes', whose masses depend strongly on the functional, and whose real carriers often hop as small polarons."}}, "run_times": {"this_property": ["r²SCAN+rVV10 single point with band energies, 5 runs (34 atoms, 24 k-points): from 11 s (bands at 53 k-points) to 31 s (bands at 320 k-points) on 16 vCPUs (AMD EPYC), summing to 1.9 min.", "r²SCAN+rVV10 single point with band energies (34 atoms, 24 k-points, bands at 1 k-point): 14 s on 4 vCPUs (AMD EPYC).", "BoltzTraP2, band interpolation and Boltzmann transport (34 atoms, 8 bands, 556 irreducible k-points): 7 s on 4 vCPUs (AMD EPYC).", "Together these used 32 vCPU-minutes."]}}